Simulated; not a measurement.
{"film": "amorphous In–Ga–Zn oxide (In:Ga:Zn = 5:1:3)", "defect": "none", "method": "Plane-wave PAW DFT in VASP 6.6.1, with the potentials In_d, Ga_d_GW, Zn, O and H, at 450 eV, in a periodic amorphous cell of about 72 metal atoms, made self-consistent at the one k-point (¼, ¼, ¼). Each run begins with a rough one in PBEsol, which in a charged cell gives a BRMIX warning, as it starts from neutral atoms. Every run is a single point at a structure that r²SCAN relaxed in our DFT code, in a cell that a learned potential had quenched. The O K edge is the absorption of X-rays by one O's 1s electron, in the dipole approximation, as the mean of three polarisations. The cell is made self-consistent, without spin, with a whole 1s electron or half of one taken from that O and from the cell, in the meta-GGA r²SCAN or LAK. With that density held, the empty levels are found at four special k-points. A line's energy is its level, plus the cost in total energy of the whole hole in the same functional, plus one constant for each method, which puts crystalline ZnO's highest peak at 537.6 eV, the median of seven published spectra, which span 1.1 eV. Lines are Gaussians, 1 eV wide at half height, and there are no vibrations or excitations of a second electron. Everything is for 528 to 548 eV. The edge is where the cross-section first reaches 0.25 Mb, the mean energy is weighted by it, and a peak is a maximum that stands out by 3% of the highest. An initial-state shift is the depth of r²SCAN's 1s level with no hole, less the mean in the perfect cell. The O were drawn at random. In, Ga and Zn count as bonded to O within 2.65, 2.35 and 2.5 Å, and to H within 2.45, 2.2 and 2.25, and H to O within 1.3.", "film's_making": "The film is modelled by 6 cubic, periodic and stoichiometric cells of 168 atoms, with no surface and no hydrogen of their own. A learned potential cooled each from a melt, at 10 K/ps from 1,900 to 700 K, at no pressure. 2 more of this film's cells were dropped for beginning to crystallise. r²SCAN relaxed the cells to zero pressure, though a cube keeps a shear stress of about 1 GPa, and aged them: it put a vacancy (neutral, and +2) or a proton at each O, or a hydride beside each metal atom, relaxed, undid that and relaxed again, and kept any form that was over 0.04 eV lower with no O–O or metal–metal bond. A wider search can still find lower ones. A sputtered or ALD film isn't made so, and its structure may differ.", "known_errors": "At three sites in r²SCAN with a whole hole, a 3×3×3 mesh in place of the four k-points changed the cross-section by 1% on average, and moved the edge and peaks by at most 0.1 eV, though a faint peak can come or go. No larger cell was tried, and no second code has repeated a spectrum.", "lab_check": "Six measured peaks of crystalline β-Ga₂O₃, In₂O₃ and Mg(OH)₂ were compared with our nearest ones. On the scale that we had fixed beforehand, from the highest peaks of ZnO and MgO, r²SCAN's with a whole hole were 1.0 eV off on average, or 30% of the peaks' spacing, which misses our bar of 15%. That matched different peaks of MgO, so after seeing the spectra we set the scale here on ZnO alone. On it the miss is 0.5 eV (15%) with a whole hole in either functional, which is no fresh test. Half a hole does as well on the oxides, but gives no separate first peak in the hydroxide. The heights weren't checked, and we found no measured spectrum of a film like these or of a defect.", "series": "O K edges: perfect cells of amorphous In–Ga–Zn oxide (In:Ga:Zn = 5:1:3)", "cell": {"name": "cell 5", "atoms": "In40 Ga8 Zn24 O96", "side_Å": 12.97, "film's_density_g/cm³": 6.31}, "atoms": [{"O": "atom 98", "neighbours_(and_how_many_O_each_metal_has)": "Ga at 1.81 Å (4 O), In at 2.10 Å (5 O), In at 2.16 Å (6 O)", "initial-state_shift_in_r²SCAN_eV": 0.04, "cross-section_in_Mb_at_every_0.5_eV_from_528_eV": {"r²SCAN, whole hole": "0.00 0.00 0.00 0.00 0.00 0.01 0.05 0.14 0.28 0.49 0.77 0.95 0.93 0.80 0.70 0.68 0.64 0.62 0.68 0.81 0.84 0.77 0.70 0.65 0.57 0.53 0.52 0.50 0.47 0.42 0.36 0.33 0.33 0.37 0.41 0.44 0.42 0.37 0.32 0.32 0.34"}, "peaks_in_eV_(and_Mb)": {"r²SCAN, whole hole": "533.7 (0.96), 537.8 (0.85), 545.6 (0.44)", "r²SCAN, half a hole": "533.9 (0.90), 537.8 (0.97), 545.2 (0.51)", "LAK, whole hole": "533.6 (0.91), 537.8 (0.81), 545.6 (0.43)"}, "edge_eV": {"r²SCAN, whole hole": 531.91, "r²SCAN, half a hole": 531.9, "LAK, whole hole": 531.88}, "mean_energy_eV": {"r²SCAN, whole hole": 538.68, "r²SCAN, half a hole": 538.94, "LAK, whole hole": 538.67}}, {"O": "atom 80", "neighbours_(and_how_many_O_each_metal_has)": "Zn at 1.97 Å (4 O), In at 2.18 Å (5 O), In at 2.20 Å (6 O), In at 2.25 Å (6 O)", "initial-state_shift_in_r²SCAN_eV": -0.08, "cross-section_in_Mb_at_every_0.5_eV_from_528_eV": {"r²SCAN, whole hole": "0.00 0.00 0.00 0.00 0.00 0.02 0.08 0.17 0.32 0.56 0.81 0.88 0.88 0.87 0.75 0.77 0.86 0.87 0.81 0.80 0.88 0.85 0.76 0.70 0.57 0.44 0.36 0.29 0.24 0.23 0.24 0.26 0.26 0.25 0.25 0.26 0.29 0.33 0.38 0.44 0.43"}, "peaks_in_eV_(and_Mb)": {"r²SCAN, whole hole": "534.2 (0.89), 536.3 (0.88), 538.2 (0.89)", "r²SCAN, half a hole": "534.0 (0.94), 537.9 (1.09), 539.1 (1.04)", "LAK, whole hole": "534.2 (0.88), 536.2 (0.85), 538.1 (0.86)"}, "edge_eV": {"r²SCAN, whole hole": 531.81, "r²SCAN, half a hole": 531.66, "LAK, whole hole": 531.81}, "mean_energy_eV": {"r²SCAN, whole hole": 538.18, "r²SCAN, half a hole": 538.35, "LAK, whole hole": 538.17}}, {"O": "atom 149", "neighbours_(and_how_many_O_each_metal_has)": "Ga at 1.87 Å (4 O), Zn at 1.96 Å (4 O), Zn at 2.04 Å (5 O), Zn at 2.08 Å (4 O)", "initial-state_shift_in_r²SCAN_eV": 0.63, "cross-section_in_Mb_at_every_0.5_eV_from_528_eV": {"r²SCAN, whole hole": "0.00 0.00 0.00 0.00 0.00 0.00 0.01 0.04 0.11 0.21 0.32 0.52 0.86 1.31 1.65 1.46 1.05 0.88 0.76 0.64 0.61 0.63 0.63 0.59 0.53 0.51 0.45 0.38 0.36 0.37 0.35 0.36 0.38 0.40 0.44 0.44 0.40 0.39 0.38 0.34 0.32"}, "peaks_in_eV_(and_Mb)": {"r²SCAN, whole hole": "535.1 (1.66), 545.2 (0.45)", "r²SCAN, half a hole": "535.3 (1.56), 544.8 (0.52)", "LAK, whole hole": "534.9 (1.61), 545.1 (0.43)"}, "edge_eV": {"r²SCAN, whole hole": 532.7, "r²SCAN, half a hole": 532.82, "LAK, whole hole": 532.6}, "mean_energy_eV": {"r²SCAN, whole hole": 538.67, "r²SCAN, half a hole": 538.99, "LAK, whole hole": 538.59}}, {"O": "atom 109", "neighbours_(and_how_many_O_each_metal_has)": "Ga at 1.82 Å (4 O), In at 2.07 Å (5 O), In at 2.19 Å (6 O)", "initial-state_shift_in_r²SCAN_eV": 0.16, "cross-section_in_Mb_at_every_0.5_eV_from_528_eV": {"r²SCAN, whole hole": "0.00 0.00 0.00 0.00 0.00 0.01 0.03 0.10 0.26 0.54 0.78 0.89 0.92 0.87 0.76 0.66 0.69 0.82 0.90 0.81 0.67 0.53 0.48 0.52 0.54 0.51 0.45 0.39 0.40 0.46 0.47 0.48 0.46 0.42 0.40 0.39 0.40 0.42 0.41 0.43 0.46"}, "peaks_in_eV_(and_Mb)": {"r²SCAN, whole hole": "533.9 (0.93), 536.9 (0.90), 539.8 (0.54), 543.4 (0.48)", "r²SCAN, half a hole": "534.2 (0.94), 537.3 (1.02), 539.5 (0.69), 543.2 (0.57)", "LAK, whole hole": "533.8 (0.88), 536.9 (0.85), 539.9 (0.53), 543.0 (0.47)"}, "edge_eV": {"r²SCAN, whole hole": 531.99, "r²SCAN, half a hole": 531.82, "LAK, whole hole": 531.95}, "mean_energy_eV": {"r²SCAN, whole hole": 538.84, "r²SCAN, half a hole": 539.04, "LAK, whole hole": 538.83}}, {"O": "atom 136", "neighbours_(and_how_many_O_each_metal_has)": "Zn at 2.02 Å (5 O), In at 2.03 Å (5 O), In at 2.05 Å (6 O)", "initial-state_shift_in_r²SCAN_eV": -0.31, "cross-section_in_Mb_at_every_0.5_eV_from_528_eV": {"r²SCAN, whole hole": "0.00 0.00 0.00 0.00 0.02 0.06 0.16 0.32 0.56 0.88 0.97 0.82 0.72 0.59 0.53 0.64 0.77 0.81 0.74 0.63 0.58 0.56 0.53 0.56 0.55 0.51 0.52 0.48 0.43 0.40 0.39 0.40 0.40 0.37 0.33 0.30 0.29 0.30 0.30 0.32 0.34"}, "peaks_in_eV_(and_Mb)": {"r²SCAN, whole hole": "532.8 (0.98), 536.4 (0.81), 539.7 (0.57)", "r²SCAN, half a hole": "533.2 (1.02), 536.5 (0.97), 539.2 (0.72)", "LAK, whole hole": "532.8 (0.96), 536.3 (0.77), 539.7 (0.55)"}, "edge_eV": {"r²SCAN, whole hole": 531.3, "r²SCAN, half a hole": 531.28, "LAK, whole hole": 531.29}, "mean_energy_eV": {"r²SCAN, whole hole": 538.23, "r²SCAN, half a hole": 538.36, "LAK, whole hole": 538.22}}, {"O": "atom 140", "neighbours_(and_how_many_O_each_metal_has)": "Zn at 2.08 Å (4 O), In at 2.17 Å (6 O), In at 2.18 Å (6 O), In at 2.29 Å (5 O)", "initial-state_shift_in_r²SCAN_eV": -0.02, "cross-section_in_Mb_at_every_0.5_eV_from_528_eV": {"r²SCAN, whole hole": "0.00 0.00 0.00 0.00 0.01 0.03 0.12 0.30 0.56 0.92 1.09 0.96 0.86 0.83 0.68 0.54 0.48 0.47 0.59 0.75 0.78 0.70 0.63 0.53 0.47 0.48 0.53 0.50 0.41 0.35 0.31 0.30 0.34 0.41 0.44 0.39 0.34 0.31 0.31 0.34 0.37"}, "peaks_in_eV_(and_Mb)": {"r²SCAN, whole hole": "532.9 (1.09), 537.8 (0.79), 541.1 (0.54), 544.9 (0.44)", "r²SCAN, half a hole": "533.3 (1.09), 538.0 (0.91), 540.8 (0.69), 544.6 (0.51)", "LAK, whole hole": "532.9 (1.05), 537.8 (0.76), 541.1 (0.52), 544.8 (0.43)"}, "edge_eV": {"r²SCAN, whole hole": 531.39, "r²SCAN, half a hole": 531.26, "LAK, whole hole": 531.33}, "mean_energy_eV": {"r²SCAN, whole hole": 538.23, "r²SCAN, half a hole": 538.32, "LAK, whole hole": 538.21}}, {"O": "atom 102", "neighbours_(and_how_many_O_each_metal_has)": "Zn at 1.92 Å (4 O), Zn at 1.97 Å (4 O), Zn at 2.00 Å (4 O), In at 2.32 Å (6 O)", "initial-state_shift_in_r²SCAN_eV": 0.0, "cross-section_in_Mb_at_every_0.5_eV_from_528_eV": {"r²SCAN, whole hole": "0.00 0.00 0.00 0.00 0.00 0.01 0.05 0.12 0.24 0.43 0.61 0.79 0.99 1.18 1.18 0.99 0.85 0.83 0.81 0.70 0.57 0.54 0.50 0.46 0.47 0.49 0.44 0.39 0.38 0.39 0.41 0.40 0.37 0.40 0.42 0.39 0.37 0.39 0.42 0.43 0.43"}, "peaks_in_eV_(and_Mb)": {"r²SCAN, whole hole": "534.7 (1.22), 545.0 (0.42)", "r²SCAN, half a hole": "534.8 (1.18), 536.6 (1.17), 540.0 (0.65), 542.7 (0.50)", "LAK, whole hole": "534.6 (1.18), 540.4 (0.48), 544.9 (0.40)"}, "edge_eV": {"r²SCAN, whole hole": 532.03, "r²SCAN, half a hole": 531.94, "LAK, whole hole": 531.79}, "mean_energy_eV": {"r²SCAN, whole hole": 538.6, "r²SCAN, half a hole": 538.79, "LAK, whole hole": 538.52}}, {"O": "atom 85", "neighbours_(and_how_many_O_each_metal_has)": "Zn at 1.91 Å (4 O), In at 2.00 Å (4 O), In at 2.02 Å (5 O)", "initial-state_shift_in_r²SCAN_eV": -0.38, "cross-section_in_Mb_at_every_0.5_eV_from_528_eV": {"r²SCAN, whole hole": "0.00 0.00 0.00 0.00 0.02 0.06 0.13 0.26 0.42 0.57 0.65 0.63 0.56 0.55 0.71 0.85 0.87 0.92 1.02 0.98 0.82 0.66 0.59 0.54 0.46 0.41 0.39 0.36 0.31 0.28 0.30 0.33 0.34 0.34 0.36 0.39 0.42 0.41 0.38 0.36 0.34"}, "peaks_in_eV_(and_Mb)": {"r²SCAN, whole hole": "533.1 (0.65), 537.1 (1.03), 546.2 (0.42)", "r²SCAN, half a hole": "533.3 (0.67), 537.1 (1.17), 545.9 (0.49)", "LAK, whole hole": "533.2 (0.65), 535.5 (0.86), 537.0 (0.99), 546.1 (0.40)"}, "edge_eV": {"r²SCAN, whole hole": 531.45, "r²SCAN, half a hole": 531.39, "LAK, whole hole": 531.44}, "mean_energy_eV": {"r²SCAN, whole hole": 538.52, "r²SCAN, half a hole": 538.73, "LAK, whole hole": 538.44}}], "mean_spectrum_of_those_atoms": {"cross-section_in_Mb_at_every_0.5_eV_from_528_eV": {"r²SCAN, whole hole": "0.00 0.00 0.00 0.00 0.01 0.03 0.08 0.18 0.34 0.57 0.75 0.81 0.84 0.88 0.87 0.82 0.78 0.78 0.79 0.76 0.72 0.66 0.60 0.57 0.52 0.49 0.46 0.41 0.38 0.36 0.35 0.36 0.36 0.37 0.38 0.38 0.37 0.36 0.36 0.37 0.38", "r²SCAN, half a hole": "0.00 0.00 0.00 0.01 0.02 0.06 0.12 0.21 0.36 0.55 0.71 0.81 0.85 0.87 0.91 0.92 0.90 0.93 0.95 0.93 0.89 0.83 0.79 0.75 0.69 0.65 0.58 0.52 0.48 0.44 0.43 0.43 0.43 0.44 0.44 0.43 0.42 0.42 0.42 0.42 0.42", "LAK, whole hole": "0.00 0.00 0.00 0.00 0.01 0.03 0.09 0.19 0.36 0.59 0.74 0.80 0.84 0.88 0.86 0.79 0.74 0.74 0.75 0.72 0.68 0.63 0.58 0.55 0.50 0.47 0.45 0.40 0.37 0.35 0.35 0.35 0.36 0.37 0.37 0.37 0.36 0.36 0.35 0.36 0.37"}, "peaks_in_eV_(and_Mb)": {"r²SCAN, whole hole": "534.7 (0.88)", "r²SCAN, half a hole": "537.0 (0.95)", "LAK, whole hole": "534.6 (0.88)"}, "edge_eV": {"r²SCAN, whole hole": 531.74, "r²SCAN, half a hole": 531.66, "LAK, whole hole": 531.7}, "mean_energy_eV": {"r²SCAN, whole hole": 538.5, "r²SCAN, half a hole": 538.69, "LAK, whole hole": 538.46}}, "run_times": ["r²SCAN ground state, with core levels and field gradients, in VASP (168 atoms): 848 s on 16 vCPUs (Intel Xeon).", "r²SCAN single point with a core hole, and its absorption at that density, in VASP, 8 runs (168 atoms): 1,355 to 2,891 s each on 16 vCPUs (AMD EPYC, Intel Xeon).", "r²SCAN single point with half a core hole, and its absorption at that density, in VASP, 8 runs (168 atoms): 1,410 to 3,125 s each on 16 vCPUs (AMD EPYC, Intel Xeon).", "LAK single point with a core hole, and its absorption at that density, in VASP, 8 runs (168 atoms): 1,456 to 3,068 s each on 16 vCPUs (AMD EPYC, Intel Xeon).", "LAK ground state, with core levels and field gradients, in VASP (168 atoms): 760 s on 16 vCPUs (AMD EPYC)."]}